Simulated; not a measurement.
{"formula": "ZrFeSi0.5P0.5", "space_group": "Pnma", "property": "random alloy", "of": {"alloy": "ZrFeSi1-xPx", "x": 0.5}, "method": {"name": "r²SCAN on a special quasirandom cell of 60 atoms, at 0 K and without the entropy of mixing", "program": "The DFT code, and icet 4.0 for the arrangement", "known_error": "We have no test on such alloys, and in our tests on eight alloys of two metals, the mixing energy missed the measured or fitted one by 17 meV per atom on average, and by 48 in Cu–Au."}, "notes": ["In our tests on metals, r²SCAN made strong magnets' moments 14% too large on average, and gave moments to many that have no magnetic order, which can also shift a mixing energy.", "The distances are means over each shared site's 9 nearest atoms.", "r²SCAN puts the magnetic metals Cr, Fe and Co too low in energy beside many of their compounds, so one that has been made can seem unstable, most of all where that element is among its competing phases. In our tests, the formation energies of CoSb, Co₂P, Zr₂Co, HfCo₂, FeGe, FeSi and Cr₃Si lay about 0.1 to 0.2 eV per atom above measured ones, but those of Pt's alloys with Cr or Fe (CrPt₃, FePt, FePt₃ and Fe₃Pt) lay about as far below."], "structure": {"cell": {"a": 6.493, "b": 3.64, "c": 7.6}, "sites": [["Zr", "4c", -0.0318, 0.25, 0.1744], ["Fe", "4c", 0.3672, 0.25, 0.9388], [{"Si": 0.5, "P": 0.5}, "4c", 0.2321, 0.25, 0.6244]], "relaxed_in": "r²SCAN", "starting_structure": "one between the relaxed ZrFeSi and ZrFeP, both begun in the structure of ZrFeSi, which is a calculated one from the Materials Project"}, "values": {"mixing_energy_meV_per_atom": -5.3, "interaction_parameter_eV_per_shared_site": -0.063, "formation_energy_eV_per_atom": -0.866, "net_spin_moment_μB_per_atom": 0.0, "mean_sizes_of_spin_moments_in_atomic_spheres_μB": {"Fe": 2.34}, "density_g_per_cm3": 6.53, "volume_Å3_per_atom": 14.97, "volume_above_vegards_law_percent": -0.1, "mean_nearest_neighbour_distances_Å": {"Zr–Si": 2.72, "Zr–P": 2.69, "Fe–Si": 2.45, "Fe–P": 2.43}}, "ground_state": {"method": "r²SCAN", "program": "dft", "energy_above_hull_meV_per_atom": 6}, "notes_on_the_results": {"notes": ["Among measured and predicted phases the hull is of ZrFeSi (Pnma), ZrP (P6_3/mmc) and Fe, and lies 11 meV per atom below the end members in this structure, from which the mixing energy is taken.", "The mixing energy takes the end members on the cell's own k-points, and would be −5.2 meV per atom with them on their usual meshes. In our tests on small cells of metals, the k-points left errors of up to 4 meV per atom in the mixing energy.", "The cell's spins were started in the antiferromagnetic order that was found for ZrFeP. Another cell, which was started in ZrFeSi's order, gave a mixing energy of 6.0 meV per atom, at x = 0.5. No other start was tried, so a lower state may exist, and a real alloy's spins may be disordered. The mixing energy is taken from each end member's own lowest state, which for ZrFeSi is ferromagnetic.", "The structure is the supercell's average, in ZrFeSi's symmetry, and the atoms lie up to 0.07 Å from its sites. A learned potential took the relaxation's first steps, and DFT finished it.", "The formation energy is relative to ω-Zr (lower in r²SCAN than its usual form), ferromagnetic bcc Fe, black P (measured enthalpies usually start from red P or else from white P, which lies higher) and diamond Si."]}, "run_times": {"this_property": ["r²SCAN single point, 23 runs: from 8 s (12 atoms, 54 k-points, spin-polarised) to 3.3 min (24 atoms, 135 k-points, spin-polarised, light settings) on 4 vCPUs, summing to 14 min.", "r²SCAN single point, 4 runs (24 atoms, spin-polarised, light settings): from 3 s to 4 s (both of those: 120 k-points) on one H100 GPU, summing to 14 s.", "r²SCAN single point, 13 runs (spin-polarised): from 7 s (12 atoms, 270 k-points, light settings) to 39 s (24 atoms, 120 k-points, light settings) on 16 vCPUs, summing to 4.0 min.", "r²SCAN relaxation, 5 runs (12 atoms): from 17 s (224 k-points, 6 steps) to 3.3 min (224 k-points, spin-polarised, 16 steps) on 4 vCPUs, summing to 6.3 min.", "r²SCAN relaxation, 3 runs (12 atoms, spin-polarised): from 4 s (216 k-points, 3 steps) to 6 s (224 k-points, 9 steps) on one H100 GPU, summing to 13 s.", "r²SCAN relaxation, 2 runs (spin-polarised): 28 s (12 atoms, 180 k-points, 7 steps) and 54 s (24 atoms, 120 k-points, 10 steps) on 16 vCPUs (AMD EPYC).", "r²SCAN single point (24 atoms, 126 k-points, spin-polarised, light settings): 32 s on one H100 GPU.", "r²SCAN single point (12 atoms, 240 k-points, spin-polarised, light settings): 5.5 min on 4 vCPUs (Intel Xeon 6975P-C).", "r²SCAN single point with band energies, 4 runs (12 atoms, 480 k-points, spin-polarised): from 72 s (bands at 226 k-points) to 2.2 min (bands at 331 k-points) on 4 vCPUs (Intel Xeon), summing to 6.4 min.", "r²SCAN single point with band energies (12 atoms, 480 k-points, bands at 39 k-points, spin-polarised): 14 s on 16 vCPUs (AMD EPYC).", "The learned potential PET-OMat, first guess at the structure, which DFT may not use (12 atoms): 9 s on 4 vCPUs (Intel Xeon).", "r²SCAN single point, 4 runs (12 atoms): from 7 s (270 k-points, light settings) to 17 s (60 k-points, spin-polarised) on 4 vCPUs (AMD EPYC), summing to 46 s.", "r²SCAN single point, 50 runs (spin-polarised): from 5 s (12 atoms, 240 k-points, light settings) to 7.1 min (60 atoms, 120 k-points) on 16 vCPUs, summing to 28 min.", "r²SCAN relaxation, 15 runs: from 7 s (12 atoms, 84 k-points, spin-polarised, 5 steps) to 7.8 min (60 atoms, 48 k-points, spin-polarised, 7 steps) on 16 vCPUs, summing to 17 min.", "r²SCAN single point with band energies (12 atoms, 500 k-points, bands at 334 k-points, spin-polarised): 30 s on 16 vCPUs (AMD EPYC).", "The learned potential PET-OMat, relaxations of the shaken end members, with the choice of their supercell (60 atoms): 25 s on 4 vCPUs (Intel Xeon).", "icet and the learned potential PET-OMat, search for a special quasirandom structure, and its relaxation to start DFT from (60 atoms): 22 s on 4 vCPUs (Intel Xeon).", "Together these used 16 vCPU-hours and 59 s of an H100.", "Its runs, timed or not, include those on its pure end members."]}}